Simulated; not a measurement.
{"formula": "Sr4V4O11", "space_group": "Pm", "property": "spontaneous polarisation and its reversal", "method": {"name": "r²SCAN+U (U = 1 eV on V), with a search for a non-polar structure from which the Berry phase could be followed, at 0 K", "program": "The DFT code, with our own scripts for that search", "known_error": "The error of these figures isn't known, since our tests against measurement counted no such run."}, "notes": ["References were sought only in the crystal's primitive cell. An antipolar order that needs a larger cell wasn't tried, and could lie far lower, even below the crystal.", "The search can miss a real ferroelectric, as in our tests it did NaNO₂, which reverses by turning its groups.", "The remaining notes are on the crystal's structure and ground state.", "In our tests on oxides, the gap in r²SCAN with a U missed measured ones by 0.5 eV on average, and was about as often too wide as too narrow.", "r²SCAN+U can choose the wrong magnetic order, or give one to a crystal that really has none."], "caution": "Some of these results are doubtful; see the notes after them.", "structure": {"cell": {"a": 5.548, "b": 7.708, "c": 5.529, "beta": 90.72}, "sites": [["Sr", "2c", 0, 0.2295, 0], ["Sr", "2c", 0.4829, 0.2366, 0.5016], ["V", "1a", 0.506, 0, 0.9948], ["V", "1a", 0.9897, 0, 0.5014], ["V", "1b", 0.4586, 0.5, 0.0162], ["V", "1b", 0.9864, 0.5, 0.4824], ["O", "1a", 0.2489, 0, 0.2494], ["O", "1a", 0.2424, 0, 0.7568], ["O", "1a", 0.7413, 0, 0.7447], ["O", "1a", 0.7486, 0, 0.2451], ["O", "1b", 0.1974, 0.5, 0.2078], ["O", "1b", 0.2658, 0.5, 0.7266], ["O", "1b", 0.6924, 0.5, 0.3206], ["O", "2c", 0.5325, 0.2718, 0.98], ["O", "2c", 0.9871, 0.2478, 0.5087]], "relaxed_in": "r²SCAN+U (U = 1 eV on V)", "starting_structure": "a calculated one from the Open Quantum Materials Database"}, "values": {"spontaneous_polarisation_μC_per_cm2": null, "switching_barrier_upper_bound_meV_per_atom": null, "polar_well_depth_upper_bound_meV_per_atom": null, "ideal_switching_field_upper_bound_MV_per_cm": null}, "ground_state": {"method": "r²SCAN+U", "program": "dft", "energy_above_hull_meV_per_atom": 31, "magnetic_order": "ferromagnetic", "kind_of_order_is_decided_in_this_method": false}, "notes_on_the_results": {"notes": ["This run failed a check, so its figures are only in these notes, as calculated, and aren't given as values. The non-polar structure that was found is so distant that, without a firm path to it, it says little of the polar well.", "No polarisation or barrier is given. The reference is a non-polar structure halfway to the reversed crystal, but it came out with no gap, or one under 0.15 eV, which in a magnet may be a failing of the calculation. Each atom is taken straight to a nearby place of its kind in the reversed copy, so routes on which a group turns far, and most on which layers slide, aren't tried.", "Relaxed with its symmetry held, the reference has space group P2/m, and came out 162 meV per atom above the crystal.", "With its own axes and origin, it has a = 5.448 Å, b = 7.945 Å, c = 5.466 Å and beta = 94.49°, with Sr at 2i (0, 0.285, 0), Sr at 2l (0.5, 0.2638, 0.5), V at 1c (0, 0, 0.5), V at 1d (0.5, 0, 0), V at 1e (0.5, 0.5, 0), V at 1f (0, 0.5, 0.5), O at 1a (0, 0, 0), O at 2j (0.5, 0.2519, 0), O at 2k (0, 0.2345, 0.5), O at 2m (0.3364, 0, 0.6705), O at 2n (0.2399, 0.5, 0.7471) and O at 2n (0.2579, 0.5, 0.2565).", "This reference did relax, but we give no depth for the polar well where a calculation on its route failed or is in doubt.", "The search found only far references, which take a large shear, or a shift of over 1.2 Å for some atom or 0.56 Å as a root mean square. A real crystal may well not switch by so long a route.", "With a U this crystal's electrons have several states, which weren't searched again in the reference. That could therefore lie lower, so its energy, the well's depth and the field aren't given as values. Where a reference slides back into the crystal, it is relaxed again from a symmetric filling of the orbitals, which can leave it tens of meV per atom too high.", "The remaining notes are on the crystal's structure and ground state.", "The magnetic order is undecided, since the runs disagree on how the lowest states rank."]}, "run_times": {"this_property": ["r²SCAN+U relaxation, 3 runs (19 atoms, spin-polarised): from 54 s (90 k-points, 15 steps) to 93 s (150 k-points, 10 steps) on 16 vCPUs (AMD EPYC), summing to 4.0 min."]}}